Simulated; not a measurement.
{"formula": "Zr2FeIn", "space_group": "P4/mmm", "property": "magnetic ordering temperature, exchange couplings and magnons", "method": {"name": "r²SCAN linear response, with a classical Monte Carlo", "program": "The DFT code and UppASD 6.0.2"}, "notes": ["The spins are turned slightly, with all the electrons free to relax, and the energy is mapped on E = −Σ J e·e over pairs of unit vectors, so a positive J favours parallel spins.", "The Curie–Weiss temperature is much rougher than an ordering temperature, and can have the wrong sign where couplings compete.", "A coupling's neighbours are the number of such pairs that an atom of its first site has, on average.", "The remaining notes are on the crystal's structure and ground state.", "r²SCAN puts the magnetic metals Cr, Fe and Co too low in energy beside many of their compounds, so one that has been made can seem unstable, most of all where that element is among its competing phases.", "r²SCAN can give a metal moments that are too large, or that the real one lacks, and can choose the wrong order."], "caution": "Some of these results are doubtful; see the notes after them.", "values": {"curie_temperature_K": 516, "mean_field_temperature_K": 712, "curie_weiss_temperature_K": 712, "model_keeps_the_order": true, "magnon_bandwidth_meV": 303, "mean_spins_by_hirshfeld_partitioning_μB": {"Fe": 1.88}, "chief_couplings": [{"pair": "Fe–Fe", "distance_Å": 3.3, "neighbours": 4, "J_meV": 32.9}, {"pair": "Fe–Fe", "distance_Å": 4.67, "neighbours": 4, "J_meV": 2.9}, {"pair": "Fe–Fe", "distance_Å": 6.6, "neighbours": 4, "J_meV": 5.4}, {"pair": "Fe–Fe", "distance_Å": 7.17, "neighbours": 2, "J_meV": -2.4}]}, "structure": {"cell": {"a": 3.302, "c": 7.166}, "sites": [["Zr", "2g", 0, 0, 0.2136], ["Fe", "1c", 0.5, 0.5, 0], ["In", "1d", 0.5, 0.5, 0.5]], "relaxed_in": "r²SCAN", "starting_structure": "a calculated one from the Alexandria database"}, "ground_state": {"method": "r²SCAN", "program": "dft", "energy_above_hull_meV_per_atom": 86, "magnetic_order": "ferromagnetic"}, "notes_on_the_results": {"notes": ["In this calculation it is a metal. The moment on Zr (0.48 μB) counts as induced, and not as a spin. Induced moments are by Hirshfeld's partitioning. The spins of Fe are given the atoms' own moments, by Hirshfeld's partitioning, since the DFT code's figure for the moment that turns with each is much smaller, or of the other sign. The magnons depend on that choice, and are rough.", "All of one atom's couplings add up to: Fe +184 meV. The model fades them out between 12 and 24 Å, and each sum is of the faded ones, though the chief couplings are given whole.", "In the model this order is stable against every small turn, so no spiral, canting or other order lies lower.", "The magnons are from linear spin-wave theory without anisotropy, and the stiffness D of ħω = Dq² is 1400 meV Å², the geometric mean of three principal values that run from 490 to 2400. That is an exchange stiffness A of 6.6 pJ/m. The stiffness is for the crystal's own net moment, which is 0.49 times the sum of the model's spins. With the two so far apart, neither stiffness is given as a value. The higher magnons would be broadened by the electrons' spin flips.", "The response is on a k-mesh of 1,152 points, with a smearing of 0.1 eV.", "A metal's distant couplings converge slowly. In our test on 142 metals of up to 16 atoms, by the force theorem, a k-mesh 1.5 times as fine, with the couplings faded out by 36 Å, changed the mean-field temperature by a median 1%. It changed those stiffnesses and magnon speeds that we would give as values by a median 3%, and one in ten by over 14%, and it reversed the order's stability against small turns in 9 of the metals."]}, "run_times": {"this_property": ["r²SCAN single point (4 atoms, 192 k-points, spin-polarised, light settings): 6 s on 4 vCPUs (AMD EPYC).", "r²SCAN single point with exchange couplings (4 atoms, 1,152 k-points, spin-polarised): 7.3 min on 4 vCPUs (Intel Xeon).", "UppASD, classical Heisenberg Monte Carlo temperature scan with the model's ground state and spin waves (1 spin and 367 couplings per cell, supercells of some thousands of spins): 7.2 min on 2 vCPUs (AMD EPYC).", "Together these used 44 vCPU-minutes."]}}